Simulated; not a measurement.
{"series": "On SrF₂(111), a reagent hands one CH₃ to one Sr atom, and leaves with one of the surface's halogen atoms", "what_changes": "the reagent", "about": "These values are gathered from the members' own records, and the series may have further members that aren't given here. A pair of members is compared in the methods that have both. The methods disagree on it if two put it in opposite orders, each by more than any stated margin, and it's otherwise too close to tell if one is within that margin. Signs are counted likewise. A percentage is null where the mean size is within the margin. Agreement between methods doesn't show that they're right.", "quantities": [{"quantity": "the barrier from the lowest earlier minimum on the surface to the saddle, in eV", "methods_and_checks": ["A model of a step in thermal atomic layer etching. Materials and reagents are varied systematically, so this pair needn't be a known or workable etch. A star marks what is bound to the surface. Each gas is the one written molecule, though some would condense or form dimers, as those of Al and Ga do strongly. Plane-wave PAW DFT on slabs in the DFT code, with no zero-point terms. A learned potential proposed the structures, r²SCAN+rVV10 converged them, and any other method is a single point on those. This sort missed our check against the temperatures at which chlorosilanes begin to exchange Cl for F on fluoride powders, which tests only an order. Over 14 cases, the path's highest point over the free reagent in r²SCAN+rVV10 put 16 of 22 like pairs (73%) in the measured order, where the mark was 75% and chance gives 50%. No other reagent or sort of surface was tested. Si(CH₃)₄, which doesn't react, lay above SiCl₄ on 5 of the 5 fluorides that have both values, where the mark was 5 of 6. No single step's measured barrier was found. RPBE has no dispersion term, so can put a state that dispersion binds, as it does a large adsorbed molecule, far too high. The methods' agreement is therefore also counted without it. A search with twice the effort and another seed led DFT to a highest saddle or a product over 0.1 eV lower in 8 of 28 repeated cases (by up to 1.19 eV), and to another sort of outcome in 3. On bare oxides alone, it found a lower one in 4 of 7. "], "members": [{"member": "Al(CH₃)₃", "note": "F* + Al(CH₃)₃ → CH₃* + AlF(CH₃)₂. Al goes to a bridging F that isn't bonded to that Sr atom. Once the gas had left, the ligand moved to another atom. The path rises with no saddle."}, {"member": "AlCl(CH₃)₂", "note": "F* + AlCl(CH₃)₂ → CH₃* + AlFCl(CH₃). Al goes to a bridging F of the same Sr atom. The Al–F bond is already made at the path's start, and its forming may have a barrier. In r²SCAN+rVV10 this path's own products lie 0.7 eV above the saddle.", "r²SCAN+rVV10": 2.48, "HSE06-D3(BJ)": 2.53, "rev-vdW-DF2": 2.42, "RPBE": 2.35, "ωB97M-V": 2.47}, {"member": "Si(CH₃)₄", "note": "F* + Si(CH₃)₄ → CH₃* + SiF(CH₃)₃. Si goes to a bridging F of the same Sr atom.", "r²SCAN+rVV10": 2.51, "HSE06-D3(BJ)": 2.49, "rev-vdW-DF2": 2.55, "RPBE": 2.96, "ωB97M-V": 2.53}], "agreement": {"margin": 0.03, "all methods but RPBE": {"on_each_member's_sign": {"agree": 2, "disagree": 0}, "on_each_pair's_order": {"agree": 0, "disagree": 1}}, "all methods": {"on_each_member's_sign": {"agree": 2, "disagree": 0}, "on_each_pair's_order": {"agree": 0, "disagree": 1}}, "HSE06-D3(BJ) against r²SCAN+rVV10": {"on_each_member's_sign": {"agree": 2, "disagree": 0}, "on_each_pair's_order": {"agree": 0, "disagree": 0, "too_close_to_tell": 1}, "mean_difference": 0.015, "mean_absolute_difference_as_percent_of_the_mean_size": 1.4, "mean_absolute_difference_in_changes_between_members_as_percent_of_their_mean_size": null}, "rev-vdW-DF2 against r²SCAN+rVV10": {"on_each_member's_sign": {"agree": 2, "disagree": 0}, "on_each_pair's_order": {"agree": 0, "disagree": 0, "too_close_to_tell": 1}, "mean_difference": -0.01, "mean_absolute_difference_as_percent_of_the_mean_size": 2.0, "mean_absolute_difference_in_changes_between_members_as_percent_of_their_mean_size": null}, "ωB97M-V against r²SCAN+rVV10": {"on_each_member's_sign": {"agree": 2, "disagree": 0}, "on_each_pair's_order": {"agree": 0, "disagree": 0, "too_close_to_tell": 1}, "mean_difference": 0.005, "mean_absolute_difference_as_percent_of_the_mean_size": 0.6, "mean_absolute_difference_in_changes_between_members_as_percent_of_their_mean_size": null}, "RPBE against r²SCAN+rVV10": {"on_each_member's_sign": {"agree": 2, "disagree": 0}, "on_each_pair's_order": {"agree": 0, "disagree": 0, "too_close_to_tell": 1}, "mean_difference": 0.16, "mean_absolute_difference_as_percent_of_the_mean_size": 11.6, "mean_absolute_difference_in_changes_between_members_as_percent_of_their_mean_size": null}}}, {"quantity": "the largest rise on the whole way from the reactants to the products, any desorption included, in eV", "methods_and_checks": ["A model of a step in thermal atomic layer etching. Materials and reagents are varied systematically, so this pair needn't be a known or workable etch. A star marks what is bound to the surface. Each gas is the one written molecule, though some would condense or form dimers, as those of Al and Ga do strongly. Plane-wave PAW DFT on slabs in the DFT code, with no zero-point terms. A learned potential proposed the structures, r²SCAN+rVV10 converged them, and any other method is a single point on those. This sort missed our check against the temperatures at which chlorosilanes begin to exchange Cl for F on fluoride powders, which tests only an order. Over 14 cases, the path's highest point over the free reagent in r²SCAN+rVV10 put 16 of 22 like pairs (73%) in the measured order, where the mark was 75% and chance gives 50%. No other reagent or sort of surface was tested. Si(CH₃)₄, which doesn't react, lay above SiCl₄ on 5 of the 5 fluorides that have both values, where the mark was 5 of 6. No single step's measured barrier was found. RPBE has no dispersion term, so can put a state that dispersion binds, as it does a large adsorbed molecule, far too high. The methods' agreement is therefore also counted without it. A search with twice the effort and another seed led DFT to a highest saddle or a product over 0.1 eV lower in 8 of 28 repeated cases (by up to 1.19 eV), and to another sort of outcome in 3. On bare oxides alone, it found a lower one in 4 of 7. "], "members": [{"member": "Al(CH₃)₃", "note": "F* + Al(CH₃)₃ → CH₃* + AlF(CH₃)₂. Al goes to a bridging F that isn't bonded to that Sr atom. Once the gas had left, the ligand moved to another atom. The path was followed only to where the leaving halogen is still bonded to the surface, so a saddle may follow, and the rise may be larger. No saddle was found on its path. Its own record lists a doubt.", "r²SCAN+rVV10": 2.86, "HSE06-D3(BJ)": 2.89, "rev-vdW-DF2": 2.52, "RPBE": 1.67, "ωB97M-V": 2.75}, {"member": "AlCl(CH₃)₂", "note": "F* + AlCl(CH₃)₂ → CH₃* + AlFCl(CH₃). Al goes to a bridging F of the same Sr atom. The Al–F bond is already made at the path's start, and its forming may have a barrier. In r²SCAN+rVV10 this path's own products lie 0.7 eV above the saddle.", "r²SCAN+rVV10": 3.23, "HSE06-D3(BJ)": 3.29, "rev-vdW-DF2": 2.9, "RPBE": 2.35, "ωB97M-V": 3.13}, {"member": "Si(CH₃)₄", "note": "F* + Si(CH₃)₄ → CH₃* + SiF(CH₃)₃. Si goes to a bridging F of the same Sr atom.", "r²SCAN+rVV10": 2.51, "HSE06-D3(BJ)": 2.49, "rev-vdW-DF2": 2.55, "RPBE": 3.14, "ωB97M-V": 2.53}], "agreement": {"margin": 0.03, "all methods but RPBE": {"on_each_member's_sign": {"agree": 3, "disagree": 0}, "on_each_pair's_order": {"agree": 2, "disagree": 0, "too_close_to_tell": 1}}, "all methods": {"on_each_member's_sign": {"agree": 3, "disagree": 0}, "on_each_pair's_order": {"agree": 1, "disagree": 2}}, "HSE06-D3(BJ) against r²SCAN+rVV10": {"on_each_member's_sign": {"agree": 3, "disagree": 0}, "on_each_pair's_order": {"agree": 3, "disagree": 0}, "mean_difference": 0.0233, "mean_absolute_difference_as_percent_of_the_mean_size": 1.3, "mean_absolute_difference_in_changes_between_members_as_percent_of_their_mean_size": 11.1}, "rev-vdW-DF2 against r²SCAN+rVV10": {"on_each_member's_sign": {"agree": 3, "disagree": 0}, "on_each_pair's_order": {"agree": 2, "disagree": 0, "too_close_to_tell": 1}, "mean_difference": -0.21, "mean_absolute_difference_as_percent_of_the_mean_size": 8.3, "mean_absolute_difference_in_changes_between_members_as_percent_of_their_mean_size": 52.8}, "ωB97M-V against r²SCAN+rVV10": {"on_each_member's_sign": {"agree": 3, "disagree": 0}, "on_each_pair's_order": {"agree": 3, "disagree": 0}, "mean_difference": -0.0633, "mean_absolute_difference_as_percent_of_the_mean_size": 2.7, "mean_absolute_difference_in_changes_between_members_as_percent_of_their_mean_size": 18.1}, "RPBE against r²SCAN+rVV10": {"on_each_member's_sign": {"agree": 3, "disagree": 0}, "on_each_pair's_order": {"agree": 1, "disagree": 2}, "mean_difference": -0.48, "mean_absolute_difference_as_percent_of_the_mean_size": 31.4, "mean_absolute_difference_in_changes_between_members_as_percent_of_their_mean_size": 252.8}}}, {"quantity": "the saddle's energy from the gas, in eV", "methods_and_checks": ["A model of a step in thermal atomic layer etching. Materials and reagents are varied systematically, so this pair needn't be a known or workable etch. A star marks what is bound to the surface. Each gas is the one written molecule, though some would condense or form dimers, as those of Al and Ga do strongly. Plane-wave PAW DFT on slabs in the DFT code, with no zero-point terms. A learned potential proposed the structures, r²SCAN+rVV10 converged them, and any other method is a single point on those. This sort missed our check against the temperatures at which chlorosilanes begin to exchange Cl for F on fluoride powders, which tests only an order. Over 14 cases, the path's highest point over the free reagent in r²SCAN+rVV10 put 16 of 22 like pairs (73%) in the measured order, where the mark was 75% and chance gives 50%. No other reagent or sort of surface was tested. Si(CH₃)₄, which doesn't react, lay above SiCl₄ on 5 of the 5 fluorides that have both values, where the mark was 5 of 6. No single step's measured barrier was found. RPBE has no dispersion term, so can put a state that dispersion binds, as it does a large adsorbed molecule, far too high. The methods' agreement is therefore also counted without it. A search with twice the effort and another seed led DFT to a highest saddle or a product over 0.1 eV lower in 8 of 28 repeated cases (by up to 1.19 eV), and to another sort of outcome in 3. On bare oxides alone, it found a lower one in 4 of 7. "], "members": [{"member": "Al(CH₃)₃", "note": "F* + Al(CH₃)₃ → CH₃* + AlF(CH₃)₂. Al goes to a bridging F that isn't bonded to that Sr atom. Once the gas had left, the ligand moved to another atom. The path rises with no saddle."}, {"member": "AlCl(CH₃)₂", "note": "F* + AlCl(CH₃)₂ → CH₃* + AlFCl(CH₃). Al goes to a bridging F of the same Sr atom. The Al–F bond is already made at the path's start, and its forming may have a barrier. In r²SCAN+rVV10 this path's own products lie 0.7 eV above the saddle.", "r²SCAN+rVV10": 0.45, "HSE06-D3(BJ)": 0.42, "rev-vdW-DF2": 0.73, "RPBE": 1.56, "ωB97M-V": 0.53}, {"member": "Si(CH₃)₄", "note": "F* + Si(CH₃)₄ → CH₃* + SiF(CH₃)₃. Si goes to a bridging F of the same Sr atom.", "r²SCAN+rVV10": 2.14, "HSE06-D3(BJ)": 1.99, "rev-vdW-DF2": 2.26, "RPBE": 3.14, "ωB97M-V": 2.16}], "agreement": {"margin": 0.03, "all methods but RPBE": {"on_each_member's_sign": {"agree": 2, "disagree": 0}, "on_each_pair's_order": {"agree": 1, "disagree": 0}}, "all methods": {"on_each_member's_sign": {"agree": 2, "disagree": 0}, "on_each_pair's_order": {"agree": 1, "disagree": 0}}, "HSE06-D3(BJ) against r²SCAN+rVV10": {"on_each_member's_sign": {"agree": 2, "disagree": 0}, "on_each_pair's_order": {"agree": 1, "disagree": 0}, "mean_difference": -0.09, "mean_absolute_difference_as_percent_of_the_mean_size": 6.9, "mean_absolute_difference_in_changes_between_members_as_percent_of_their_mean_size": 7.1}, "rev-vdW-DF2 against r²SCAN+rVV10": {"on_each_member's_sign": {"agree": 2, "disagree": 0}, "on_each_pair's_order": {"agree": 1, "disagree": 0}, "mean_difference": 0.2, "mean_absolute_difference_as_percent_of_the_mean_size": 15.4, "mean_absolute_difference_in_changes_between_members_as_percent_of_their_mean_size": 9.5}, "ωB97M-V against r²SCAN+rVV10": {"on_each_member's_sign": {"agree": 2, "disagree": 0}, "on_each_pair's_order": {"agree": 1, "disagree": 0}, "mean_difference": 0.05, "mean_absolute_difference_as_percent_of_the_mean_size": 3.9, "mean_absolute_difference_in_changes_between_members_as_percent_of_their_mean_size": 3.6}, "RPBE against r²SCAN+rVV10": {"on_each_member's_sign": {"agree": 2, "disagree": 0}, "on_each_pair's_order": {"agree": 1, "disagree": 0}, "mean_difference": 1.06, "mean_absolute_difference_as_percent_of_the_mean_size": 81.5, "mean_absolute_difference_in_changes_between_members_as_percent_of_their_mean_size": 6.5}}}, {"quantity": "the adsorption energy, in eV", "methods_and_checks": ["A model of a step in thermal atomic layer etching. Materials and reagents are varied systematically, so this pair needn't be a known or workable etch. A star marks what is bound to the surface. Each gas is the one written molecule, though some would condense or form dimers, as those of Al and Ga do strongly. Plane-wave PAW DFT on slabs in the DFT code, with no zero-point terms. A learned potential proposed the structures, r²SCAN+rVV10 converged them, and any other method is a single point on those. This sort missed our check against the temperatures at which chlorosilanes begin to exchange Cl for F on fluoride powders, which tests only an order. Over 14 cases, the path's highest point over the free reagent in r²SCAN+rVV10 put 16 of 22 like pairs (73%) in the measured order, where the mark was 75% and chance gives 50%. No other reagent or sort of surface was tested. Si(CH₃)₄, which doesn't react, lay above SiCl₄ on 5 of the 5 fluorides that have both values, where the mark was 5 of 6. No single step's measured barrier was found. RPBE has no dispersion term, so can put a state that dispersion binds, as it does a large adsorbed molecule, far too high. The methods' agreement is therefore also counted without it. A search with twice the effort and another seed led DFT to a highest saddle or a product over 0.1 eV lower in 8 of 28 repeated cases (by up to 1.19 eV), and to another sort of outcome in 3. On bare oxides alone, it found a lower one in 4 of 7. "], "members": [{"member": "Al(CH₃)₃", "note": "F* + Al(CH₃)₃ → CH₃* + AlF(CH₃)₂. The gas is bound as an adduct, by its Al to the surface's F. Once the gas had left, the ligand moved to another atom. Its own record lists a doubt.", "r²SCAN+rVV10": -1.82, "HSE06-D3(BJ)": -1.88, "rev-vdW-DF2": -1.47, "RPBE": -0.51, "ωB97M-V": -1.73}, {"member": "AlCl(CH₃)₂", "note": "F* + AlCl(CH₃)₂ → CH₃* + AlFCl(CH₃). The gas is bound as an adduct, by its Al to the surface's F.", "r²SCAN+rVV10": -2.03, "HSE06-D3(BJ)": -2.11, "rev-vdW-DF2": -1.69, "RPBE": -0.79, "ωB97M-V": -1.95}, {"member": "Si(CH₃)₄", "note": "F* + Si(CH₃)₄ → CH₃* + SiF(CH₃)₃.", "r²SCAN+rVV10": -0.37, "HSE06-D3(BJ)": -0.5, "rev-vdW-DF2": -0.29, "RPBE": 0.18, "ωB97M-V": -0.37}], "agreement": {"margin": 0.03, "all methods but RPBE": {"on_each_member's_sign": {"agree": 3, "disagree": 0}, "on_each_pair's_order": {"agree": 3, "disagree": 0}}, "all methods": {"on_each_member's_sign": {"agree": 2, "disagree": 1}, "on_each_pair's_order": {"agree": 3, "disagree": 0}}, "HSE06-D3(BJ) against r²SCAN+rVV10": {"on_each_member's_sign": {"agree": 3, "disagree": 0}, "on_each_pair's_order": {"agree": 3, "disagree": 0}, "mean_difference": -0.09, "mean_absolute_difference_as_percent_of_the_mean_size": 6.4, "mean_absolute_difference_in_changes_between_members_as_percent_of_their_mean_size": 4.2}, "rev-vdW-DF2 against r²SCAN+rVV10": {"on_each_member's_sign": {"agree": 3, "disagree": 0}, "on_each_pair's_order": {"agree": 3, "disagree": 0}, "mean_difference": 0.257, "mean_absolute_difference_as_percent_of_the_mean_size": 18.2, "mean_absolute_difference_in_changes_between_members_as_percent_of_their_mean_size": 16.3}, "ωB97M-V against r²SCAN+rVV10": {"on_each_member's_sign": {"agree": 3, "disagree": 0}, "on_each_pair's_order": {"agree": 3, "disagree": 0}, "mean_difference": 0.0567, "mean_absolute_difference_as_percent_of_the_mean_size": 4.0, "mean_absolute_difference_in_changes_between_members_as_percent_of_their_mean_size": 5.4}, "RPBE against r²SCAN+rVV10": {"on_each_member's_sign": {"agree": 2, "disagree": 1}, "on_each_pair's_order": {"agree": 3, "disagree": 0}, "mean_difference": 1.03, "mean_absolute_difference_as_percent_of_the_mean_size": 73.5, "mean_absolute_difference_in_changes_between_members_as_percent_of_their_mean_size": 45.8}}}, {"quantity": "the reaction energy, in eV", "methods_and_checks": ["A model of a step in thermal atomic layer etching. Materials and reagents are varied systematically, so this pair needn't be a known or workable etch. A star marks what is bound to the surface. Each gas is the one written molecule, though some would condense or form dimers, as those of Al and Ga do strongly. Plane-wave PAW DFT on slabs in the DFT code, with no zero-point terms. A learned potential proposed the structures, r²SCAN+rVV10 converged them, and any other method is a single point on those. This sort missed our check against the temperatures at which chlorosilanes begin to exchange Cl for F on fluoride powders, which tests only an order. Over 14 cases, the path's highest point over the free reagent in r²SCAN+rVV10 put 16 of 22 like pairs (73%) in the measured order, where the mark was 75% and chance gives 50%. No other reagent or sort of surface was tested. Si(CH₃)₄, which doesn't react, lay above SiCl₄ on 5 of the 5 fluorides that have both values, where the mark was 5 of 6. No single step's measured barrier was found. RPBE has no dispersion term, so can put a state that dispersion binds, as it does a large adsorbed molecule, far too high. The methods' agreement is therefore also counted without it. A search with twice the effort and another seed led DFT to a highest saddle or a product over 0.1 eV lower in 8 of 28 repeated cases (by up to 1.19 eV), and to another sort of outcome in 3. On bare oxides alone, it found a lower one in 4 of 7. "], "members": [{"member": "Al(CH₃)₃", "note": "F* + Al(CH₃)₃ → CH₃* + AlF(CH₃)₂. Once the gas had left, the ligand moved to another atom. Its own record lists a doubt.", "r²SCAN+rVV10": 1.03, "HSE06-D3(BJ)": 1.02, "rev-vdW-DF2": 1.05, "RPBE": 1.16, "ωB97M-V": 1.02}, {"member": "AlCl(CH₃)₂", "note": "F* + AlCl(CH₃)₂ → CH₃* + AlFCl(CH₃).", "r²SCAN+rVV10": 1.19, "HSE06-D3(BJ)": 1.18, "rev-vdW-DF2": 1.22, "RPBE": 1.33, "ωB97M-V": 1.18}, {"member": "Si(CH₃)₄", "note": "F* + Si(CH₃)₄ → CH₃* + SiF(CH₃)₃.", "r²SCAN+rVV10": 1.51, "HSE06-D3(BJ)": 1.5, "rev-vdW-DF2": 1.56, "RPBE": 1.64, "ωB97M-V": 1.49}], "agreement": {"margin": 0.03, "all methods but RPBE": {"on_each_member's_sign": {"agree": 3, "disagree": 0}, "on_each_pair's_order": {"agree": 3, "disagree": 0}}, "all methods": {"on_each_member's_sign": {"agree": 3, "disagree": 0}, "on_each_pair's_order": {"agree": 3, "disagree": 0}}, "HSE06-D3(BJ) against r²SCAN+rVV10": {"on_each_member's_sign": {"agree": 3, "disagree": 0}, "on_each_pair's_order": {"agree": 3, "disagree": 0}, "mean_difference": -0.01, "mean_absolute_difference_as_percent_of_the_mean_size": 0.8, "mean_absolute_difference_in_changes_between_members_as_percent_of_their_mean_size": 0.0}, "rev-vdW-DF2 against r²SCAN+rVV10": {"on_each_member's_sign": {"agree": 3, "disagree": 0}, "on_each_pair's_order": {"agree": 3, "disagree": 0}, "mean_difference": 0.0333, "mean_absolute_difference_as_percent_of_the_mean_size": 2.7, "mean_absolute_difference_in_changes_between_members_as_percent_of_their_mean_size": 6.3}, "ωB97M-V against r²SCAN+rVV10": {"on_each_member's_sign": {"agree": 3, "disagree": 0}, "on_each_pair's_order": {"agree": 3, "disagree": 0}, "mean_difference": -0.0133, "mean_absolute_difference_as_percent_of_the_mean_size": 1.1, "mean_absolute_difference_in_changes_between_members_as_percent_of_their_mean_size": 2.1}, "RPBE against r²SCAN+rVV10": {"on_each_member's_sign": {"agree": 3, "disagree": 0}, "on_each_pair's_order": {"agree": 3, "disagree": 0}, "mean_difference": 0.133, "mean_absolute_difference_as_percent_of_the_mean_size": 10.7, "mean_absolute_difference_in_changes_between_members_as_percent_of_their_mean_size": 2.1}}}]}